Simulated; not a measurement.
{"formula": "ZnCr4Se8", "space_group": "F-43m", "property": "magnetic moments under pressure", "method": {"name": "r²SCAN, from cells of slightly less and more volume with the shape and atoms relaxed, at 0 K", "program": "dft", "known_error": "In our tests of r²SCAN on three strongly magnetic metals, the net moment's fall with pressure was within 12% of the measured one in two of them, but three times too small in YFe₂, and in 29 crystals whose d ln m/d ln V was 1 or more, another meta-GGA found no magnetic order in half, and typically differed by a factor of two in the rest."}, "notes": ["The remaining notes are on the crystal's structure and ground state.", "Without a U, r²SCAN can turn an insulating sulfide or selenide with moments into a metal, as r²SCAN did GaV₄S₈ in our tests, though most such metals had no gap in HSE06 either.", "r²SCAN can give a metal moments that are too large, or that the real one lacks, and can choose the wrong order."], "values": {"log_moment_slope_with_log_volume": 0.61, "hydrostatic_bulk_modulus_GPa": 57.3}, "structure": {"cell": {"a": 10.33}, "sites": [["Zn", "4a", 0, 0, 0], ["Cr", "16e", 0.3821, 0.3821, 0.3821], ["Se", "16e", 0.1348, 0.1348, 0.1348], ["Se", "16e", 0.6223, 0.6223, 0.6223]], "relaxed_in": "r²SCAN", "starting_structure": "a calculated one from the Alexandria database"}, "ground_state": {"method": "r²SCAN", "program": "dft", "energy_above_hull_meV_per_atom": 22, "magnetic_order": "ferromagnetic"}, "notes_on_the_results": {"notes": ["With 2% less and more volume (steps of 0.02 in ln V), and the shape and atoms relaxed, in the same magnetic order, the pressure changes by +1.20 and −1.09 GPa, which is a bulk modulus of 57.3 GPa.", "The integral of the spin density's size, which is 1.14 μB per atom, changes by −1.21% when squeezed and by +1.22% when stretched, so d ln m/d ln V is 0.61. The net moment changes by −0.003 and +0.005 μB per formula unit."]}, "run_times": {"this_property": ["r²SCAN relaxation in a fixed cell, 3 runs (13 atoms, 7×7×7 k-mesh, spin-polarised): from 25 s (2 steps) to 36 s (4 steps) on 16 vCPUs (AMD EPYC), summing to 96 s."]}}